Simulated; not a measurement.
{"formula": "Fe4O5", "space_group": "Cmcm", "property": "the elastic constants, and the bulk, shear and Young's moduli, in HSE06+D3", "method": {"name": "small strains in HSE06, starting from the crystal as relaxed in HSE06+D3", "program": "dft", "run_in": "HSE06+D3", "in_general": "The crystal is relaxed in HSE06, with D3 dispersion if its ground state is in HSE06+D3 or has layers, chains or molecules, and strained slightly along each independent direction, in its magnetic order. Each cell's atoms are relaxed on a coarse k-mesh, and r²SCAN's change of stress on a fine one corrects for that, except in magnetic, correlated or nearly gapless insulators. The moduli are Hill's means at 0 K. The DFT code relaxes the crystal and each strained cell's atoms, and gives the stresses. Our own scripts combine them and fit the constants.", "caveats": ["Those differ slightly, which adds to the error of any difference between the runs, and can by itself fail a check."]}, "caution": "Some of these results are doubtful; see the notes after them.", "structure": {"cell": {"a": 2.849, "b": 9.826, "c": 12.476}, "sites": [["Fe", "4a", 0, 0, 0], ["Fe", "4c", 0, 0.4964, 0.25], ["Fe", "8f", 0, 0.2614, 0.6176], ["O", "4c", 0, 0.8379, 0.25], ["O", "8f", 0, 0.0925, 0.1425], ["O", "8f", 0, 0.3559, 0.0461]], "relaxed_in": "HSE06+D3", "starting_structure": "a measured one from the Crystallography Open Database"}, "values": {"bulk_modulus_in_HSE06+D3_in_GPa": null, "shear_modulus_in_HSE06+D3_in_GPa": null, "Young's_modulus_in_HSE06+D3_in_GPa": null}, "notes_on_the_results": {"notes": ["There are no reliable elastic constants in HSE06+D3. A strained cell lies 24.0 meV per atom lower than it would if its stress were linear in the strain, so the stresses give no reliable elastic constants. That can happen where a strain lets an open shell's orbitals or spins settle into another state, or where the crystal is near an instability.", "A linear fit to the stresses all the same gives, in GPa, C₁₁ = 352, C₁₂ = 99.4, C₁₃ = 84.3, C₂₂ = 328, C₂₃ = 107, C₃₃ = 272, C₄₄ = 83.1, C₅₅ = 51.0, C₆₆ = 91.3 (atoms relaxed under strains of about 2%, x along a and y in the plane of a and b, averaged over magnetic domains). Hill's mean of those gives a bulk modulus of 169 GPa and a shear modulus of 85.5 GPa. These numbers may be far off, and don't count as results."], "on_the_method": {"caveats": ["D3's coefficients change steeply with this crystal's size, which may have given it a false cell, energy, modulus or magnetic order."]}}, "run_times": {"this_calculation": ["r²SCAN+rVV10 relaxation in a fixed cell for the elastic constants, 9 runs (18 atoms, 1,156 k-points, spin-polarised): from 19 min (9 steps) to 86 min (10 steps) on 16 vCPUs, summing to 6.6 h.", "HSE06+D3 relaxation in a fixed cell for the elastic constants, 8 runs (18 atoms, 24 k-points, spin-polarised): from 14 min (8 steps) to 2.2 h (25 steps) on 16 vCPUs, summing to 5.7 h.", "HSE06+D3 relaxation in a fixed cell for the elastic constants, unconverged (18 atoms, 24 k-points, spin-polarised, 25 steps): 74 min on 16 vCPUs (AMD EPYC).", "HSE06+D3 single point for the elastic constants, 9 runs (18 atoms, spin-polarised): from 2.3 min (24 k-points) to 18 min (40 k-points) on 16 vCPUs, summing to 99 min.", "r²SCAN+rVV10 single point for the elastic constants, 13 runs (18 atoms, spin-polarised): from 32 s (24 k-points) to 60 s (40 k-points) on 4 vCPUs (Intel Xeon), summing to 9.8 min.", "r²SCAN+rVV10 single point for the elastic constants, 4 runs (18 atoms, 40 k-points, spin-polarised): 13 to 18 s each on 16 vCPUs (Intel Xeon), summing to 58 s.", "r²SCAN+rVV10 single point for the elastic constants, 9 runs (18 atoms, 1,156 k-points, spin-polarised): 2.7 to 7.8 min each on 16 vCPUs, summing to 48 min.", "Together these used 256 vCPU-hours."]}}